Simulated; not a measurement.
{"material": "amorphous SiO₂/largely crystalline HfO₂ with an oxide layer of 75% P and 25% Dy", "family": "dipole layers between amorphous silica and largely crystalline hafnia", "design": {"dopant": "Dy", "codopant": "P", "share": 75}, "added_cations_1e14_per_cm2": {"Dy": 1.81, "P": 5.44}, "method": "Learned potentials made this structure. NEP89 quenched the two films, and PET-MAD relaxed them, and then, with every mass set to 25 u, melted the middle of the stack at 5000 K, held it at 3200 K for 4.5 ps, cooled it to 1400 K in 9 ps and then to 100 K, and relaxed it. r²SCAN in our DFT code at 500 eV (PAW, Γ point, dipole correction) then relaxed it for up to 12 steps, towards 0.12 eV/Å. Atoms tagged 0 stayed where the potentials put them, and those tagged 2 moved as one body. The undoped stacks' and crystalline oxides' values were calculated beforehand in our DFT code, with the same PAW files. A threshold shift is the vacuum step of a blank, which is the same stack with a layer of HfO₂, less this stack's. The learned potential is poor for open 4f shells, so it melted Y in place of Dy, and only the DFT relaxation tells the two apart. There Dy is trivalent, with its 4f electrons held in the core, so their levels are left out of the gap. In trials with P alone, no chain of bonds joined the silica to the hafnia in 3 of 16 cells. The shift of such a cell is that of two separate faces with the oxide between them, and not of a bonded gate stack.", "check_against_measurements": "This method missed its check: for six elements, differences between mean shifts were 0.32 V off, where 0.25 was allowed and predicting no change gives 0.44. That supports a large change's direction, and not its size. The other quantities are unchecked. Measured with Dy alone, in other stacks: about −0.25 V from a 1 nm cap, of which an unknown share reached the interface (Van Elshocht et al., Journal of Vacuum Science and Technology B 27, 209, 2009). No measured shift was compared for P.", "limits": "There is no silicon channel, gate metal or fixed charge, and the layer was put at the interface by hand. The potentials have no explicit long-range electrostatics. PET-MAD's energies favour large dipoles more than r²SCAN's do, so it probably exaggerates differences between layers. The slab's free faces can set its gap. The melt's height is fixed by an assumed volume for each oxide, which the added thickness mostly repeats.", "note": "This is one small glass. Its step scatters from glass to glass by 0.6 to 1.2 V, depending on the layer, so only the mean of many is a prediction. A state's shares are as our DFT code divides it among the atoms, and another division would give other shares.", "caution": "Some of these results are doubtful; see the notes after them.", "zero_of_the_shifts": "The blank only adds HfO₂ to HfO₂, which should shift nothing, yet its vacuum step lies 0.26 ± 0.05 V from that of the stack with no layer, for an unknown cause. So the zero of these shifts is unsure by about that much, and those from the blank were mostly more negative than the measured ones.", "threshold_shift_of_all_cells_V": {"mean": -0.463, "standard_error": 0.103, "cells": 126, "mean_from_the_stack_with_no_layer": -0.189}, "r2SCAN": {"vacuum_step_hafnia_less_silica_eV": -2.295, "slab_gap_eV": 3.751, "highest_filled_state_shares": {"O": 0.94, "Si": 0.0, "Hf": 0.02, "Dy": 0.0, "P": 0.04}, "lowest_empty_state_shares": {"O": 0.42, "Si": 0.0, "Hf": 0.58, "Dy": 0.0, "P": 0.0}, "threshold_shift_V": 0.518, "largest_force_left_eV_per_angstrom": 0.646, "dopants": {"Dy": {"effective_coordination_number": 5.1, "oxygen_bond_angstrom": 2.218, "share_of_its_oxygens_on_Si": 0.18, "share_of_its_oxygens_on_Hf": 0.36}, "P": {"effective_coordination_number": 3.85, "oxygen_bond_angstrom": 1.531, "share_of_its_oxygens_on_Si": 0.22, "share_of_its_oxygens_on_Hf": 0.43}}, "Si_O_Si_bridges": 44, "oxygens_on_one_Si": 8, "O_O_bonds": 0}, "structure_from_the_learned_potentials": {"cell_angstrom": [10.5, 10.5, 30.0], "elements": "O O Si O Si Si Si O O O O Si O O O O O O O Si O Si O Si O Si Si O O Si O Si O O O O O Si O O Si O Si Si O O Si O O O O Si Si O O O Si O Si O O O O O O O O Si O Si Si O O O O O Hf O O Hf Hf Hf O O Hf O O O O O Hf O O Hf Hf Hf Hf O O O O O Hf O Hf O O O Hf O O O O O O O Hf Hf Hf Hf Hf O Hf Hf O O O O O O Hf O O Hf O O O Hf O O Hf O O O Dy P O P O O P O P O O O O O O Dy P O P O O O O O O O", "tags": "10101110010010010110101010010010010000111011101000000100111001110110001011212111111121122221121212111121122121122222111111212111111121111221111111111111111111111111111111", "positions_angstrom": [[3.816, 1.237, 9.758], [4.858, 1.587, 7.472], [4.943, 6.831, 9.355], [4.294, 5.002, 6.55], [0.997, 3.18, 11.495], [3.618, 1.849, 11.252], [1.901, 9.629, 14.324], [9.667, 4.363, 5.954], [8.791, 8.791, 8.098], [1.969, 1.92, 11.22], [9.619, 6.216, 7.618], [8.195, 3.984, 6.575], [4.105, 5.855, 10.347], [8.882, 0.385, 5.003], [7.023, 5.058, 6.219], [10.26, 3.34, 10.449], [2.601, 3.229, 5.738], [4.25, 3.354, 11.228], [7.828, 2.47, 10.414], [2.325, 1.642, 5.839], [10.145, 6.872, 15.035], [7.65, 1.052, 5.849], [4.495, 0.83, 12.139], [9.894, 7.629, 8.354], [5.708, 9.027, 12.554], [5.708, 5.776, 6.807], [1.197, 8.036, 6.078], [10.054, 6.639, 12.403], [0.794, 8.129, 7.676], [0.125, 5.529, 6.524], [5.69, 8.02, 10.145], [8.999, 10.402, 8.104], [2.305, 1.253, 7.442], [2.782, 5.086, 15.148], [0.942, 1.291, 5.097], [7.701, 0.554, 7.401], [5.988, 5.991, 8.394], [3.509, 1.893, 8.349], [7.146, 10.247, 10.774], [7.853, 7.706, 11.479], [3.523, 4.776, 11.388], [0.524, 9.231, 5.226], [6.637, 8.77, 11.236], [4.654, 10.092, 13.146], [0.661, 2.889, 13.168], [8.339, 3.732, 8.172], [0.339, 7.28, 13.667], [3.242, 3.494, 8.359], [4.696, 9.592, 6.915], [5.389, 7.23, 6.145], [7.774, 2.646, 5.796], [4.857, 0.524, 6.214], [4.173, 8.086, 6.823], [8.516, 5.212, 10.542], [3.883, 7.493, 8.316], [3.593, 0.827, 5.23], [8.724, 3.714, 9.837], [2.233, 9.05, 15.786], [9.06, 6.681, 11.1], [1.544, 5.079, 7.184], [6.196, 0.616, 5.316], [9.083, 0.947, 12.196], [1.904, 4.544, 11.376], [9.978, 7.341, 9.934], [0.556, 6.672, 5.458], [9.284, 0.476, 9.57], [3.183, 9.457, 13.36], [10.387, 0.167, 5.583], [2.803, 8.039, 5.962], [2.924, 4.26, 6.954], [8.316, 0.92, 10.809], [10.269, 0.291, 7.194], [4.931, 2.676, 21.604], [8.463, 0.99, 22.221], [6.061, 4.518, 23.173], [3.096, 1.016, 20.373], [1.786, 6.264, 24.15], [8.087, 3.236, 17.771], [4.947, 6.22, 22.291], [2.444, 6.278, 20.169], [5.411, 6.628, 18.926], [5.807, 10.03, 18.658], [4.214, 3.529, 17.572], [8.396, 8.004, 22.091], [9.471, 1.015, 23.928], [0.915, 5.092, 20.41], [4.264, 7.481, 20.365], [6.059, 1.017, 23.18], [8.257, 2.765, 24.274], [3.116, 8.016, 24.111], [6.949, 6.27, 22.555], [6.12, 2.025, 15.856], [1.961, 6.808, 13.572], [1.786, 9.761, 24.154], [4.145, 8.019, 22.338], [6.95, 2.766, 22.555], [1.037, 3.135, 20.56], [8.255, 6.26, 24.27], [9.048, 6.238, 18.98], [10.329, 4.387, 17.167], [2.076, 2.98, 18.905], [1.789, 8.125, 19.666], [9.473, 4.516, 23.915], [10.076, 10.26, 16.06], [4.052, 2.678, 19.468], [3.112, 1.013, 24.101], [0.035, 2.758, 23.212], [8.24, 5.116, 16.284], [6.95, 9.767, 22.558], [8.425, 4.565, 22.076], [3.778, 4.612, 20.333], [8.255, 9.761, 24.281], [0.034, 6.263, 23.214], [0.033, 9.761, 23.223], [6.059, 8.017, 23.182], [0.746, 4.511, 24.988], [4.114, 4.46, 22.373], [4.01, 0.936, 22.24], [6.051, 3.735, 16.903], [8.114, 4.502, 19.816], [9.72, 6.562, 16.956], [9.126, 2.824, 15.504], [9.472, 8.016, 23.924], [8.47, 8.033, 19.931], [3.114, 4.517, 24.1], [5.015, 9.786, 21.71], [6.413, 10.224, 16.77], [2.454, 9.706, 22.187], [9.188, 0.495, 18.29], [9.94, 9.368, 20.365], [2.436, 8.264, 17.634], [7.334, 10.05, 20.382], [0.746, 1.016, 24.997], [8.853, 1.164, 20.209], [9.418, 8.538, 17.789], [6.752, 8.163, 18.83], [3.363, 6.347, 18.269], [1.785, 2.762, 24.148], [0.745, 8.01, 24.995], [4.085, 9.212, 18.241], [1.342, 9.988, 20.381], [2.545, 6.369, 22.239], [7.36, 2.661, 20.574], [0.334, 1.184, 20.787], [2.131, 4.411, 17.094], [1.842, 2.325, 14.174], [7.057, 6.296, 20.55], [10.038, 9.974, 17.523], [1.132, 6.653, 17.315], [5.647, 4.99, 15.399], [6.327, 0.551, 15.48], [6.823, 7.217, 14.749], [5.715, 6.554, 15.426], [2.415, 2.9, 22.23], [1.536, 2.77, 15.575], [7.532, 0.351, 14.62], [4.279, 7.012, 14.682], [5.079, 0.08, 14.667], [6.316, 4.771, 18.704], [9.522, 1.04, 14.249], [8.998, 3.802, 16.63], [5.495, 1.465, 18.865], [3.197, 6.041, 14.094], [1.419, 0.744, 14.184], [5.484, 6.926, 16.893], [0.998, 9.959, 18.145], [9.653, 3.135, 19.855], [3.17, 2.547, 13.578], [0.588, 8.908, 13.636], [3.88, 5.415, 12.869]]}, "structure_after_r2SCAN": {"cell_angstrom": [10.5, 10.5, 30.0], "elements": "O O Si O Si Si Si O O O O Si O O O O O O O Si O Si O Si O Si Si O O Si O Si O O O O O Si O O Si O Si Si O O Si O O O O Si Si O O O Si O Si O O O O O O O O Si O Si Si O O O O O Hf O O Hf Hf Hf O O Hf O O O O O Hf O O Hf Hf Hf Hf O O O O O Hf O Hf O O O Hf O O O O O O O Hf Hf Hf Hf Hf O Hf Hf O O O O O O Hf O O Hf O O O Hf O O Hf O O O Dy P O P O O P O P O O O O O O Dy P O P O O O O O O O", "tags": "10101110010010010110101010010010010000111011101000000100111001110110001011212111111121122221121212111121122121122222111111212111111121111221111111111111111111111111111111", "positions_angstrom": [[3.765, 1.222, 9.762], [4.858, 1.587, 7.472], [4.938, 6.831, 9.333], [4.294, 5.002, 6.55], [0.874, 3.285, 11.346], [3.493, 1.902, 11.202], [1.461, 9.726, 13.987], [9.667, 4.363, 5.954], [8.791, 8.791, 8.098], [1.856, 2.013, 11.155], [9.619, 6.216, 7.618], [8.195, 3.984, 6.575], [4.107, 5.877, 10.344], [8.882, 0.385, 5.003], [7.023, 5.058, 6.219], [10.137, 3.415, 10.327], [2.601, 3.229, 5.738], [4.13, 3.393, 11.25], [7.695, 2.508, 10.364], [2.325, 1.642, 5.839], [10.076, 7.021, 15.006], [7.65, 1.052, 5.849], [4.273, 0.95, 12.22], [9.894, 7.629, 8.354], [5.411, 9.077, 12.38], [5.708, 5.776, 6.807], [1.197, 8.036, 6.078], [9.717, 6.522, 12.405], [0.794, 8.129, 7.676], [0.125, 5.529, 6.524], [5.65, 8.07, 10.034], [8.999, 10.402, 8.104], [2.305, 1.253, 7.442], [2.11, 5.116, 14.864], [0.942, 1.291, 5.097], [7.701, 0.554, 7.401], [5.988, 5.991, 8.394], [3.509, 1.893, 8.349], [6.989, 10.319, 10.731], [7.712, 7.796, 11.438], [3.414, 4.825, 11.326], [0.524, 9.231, 5.226], [6.484, 8.841, 11.173], [4.326, 10.068, 13.02], [0.422, 3.061, 12.959], [8.339, 3.732, 8.172], [0.058, 7.329, 13.51], [3.242, 3.494, 8.359], [4.696, 9.592, 6.915], [5.389, 7.23, 6.145], [7.774, 2.646, 5.796], [4.857, 0.524, 6.214], [4.173, 8.086, 6.823], [8.302, 5.243, 10.48], [3.883, 7.493, 8.316], [3.593, 0.827, 5.23], [8.59, 3.755, 9.805], [1.702, 9.175, 15.483], [8.847, 6.699, 11.04], [1.544, 5.079, 7.184], [6.196, 0.616, 5.316], [8.888, 1.021, 12.165], [1.804, 4.622, 11.18], [9.877, 7.324, 9.942], [0.556, 6.672, 5.458], [9.208, 0.489, 9.58], [2.806, 9.526, 13.106], [10.387, 0.167, 5.583], [2.803, 8.039, 5.962], [2.924, 4.26, 6.954], [8.174, 0.963, 10.756], [10.269, 0.291, 7.194], [4.177, 2.972, 21.234], [7.722, 1.29, 21.867], [5.308, 4.807, 22.8], [2.455, 1.216, 19.979], [1.034, 6.554, 23.777], [7.323, 3.648, 17.372], [4.203, 6.514, 21.969], [1.649, 6.54, 19.668], [4.777, 6.864, 18.58], [5.128, 10.408, 18.458], [3.305, 3.692, 17.274], [7.646, 8.302, 21.703], [8.719, 1.305, 23.555], [0.111, 5.434, 20.22], [3.554, 7.673, 19.995], [5.307, 1.307, 22.808], [7.505, 3.055, 23.902], [2.363, 8.305, 23.739], [6.196, 6.56, 22.182], [5.414, 2.053, 15.539], [1.665, 6.906, 13.245], [1.034, 10.051, 23.781], [3.367, 8.289, 21.92], [6.197, 3.056, 22.183], [0.193, 3.502, 20.323], [7.503, 6.549, 23.898], [8.314, 6.522, 18.703], [9.617, 4.582, 16.896], [1.249, 3.252, 18.701], [1.233, 8.502, 19.433], [8.72, 4.806, 23.542], [9.531, 10.439, 15.743], [3.239, 2.96, 19.179], [2.359, 1.303, 23.728], [-0.718, 3.047, 22.839], [7.744, 5.651, 15.962], [6.197, 10.057, 22.186], [7.684, 4.82, 21.718], [2.961, 4.902, 19.963], [7.502, 10.051, 23.908], [-0.719, 6.553, 22.842], [-0.719, 10.051, 22.85], [5.306, 8.307, 22.809], [-0.006, 4.8, 24.615], [3.342, 4.782, 21.998], [3.284, 1.218, 21.903], [5.206, 3.592, 16.781], [7.319, 4.733, 19.459], [9.21, 6.829, 16.811], [8.306, 3.312, 15.077], [8.719, 8.305, 23.551], [7.784, 8.316, 19.582], [2.361, 4.807, 23.727], [4.285, 10.068, 21.297], [6.015, 10.445, 16.681], [1.734, 10.033, 21.852], [8.595, 0.819, 17.915], [9.205, 9.726, 19.998], [1.906, 8.542, 17.356], [6.604, 10.466, 20.051], [-0.007, 1.305, 24.624], [8.193, 1.426, 19.868], [8.79, 8.817, 17.501], [6.005, 8.517, 18.68], [2.869, 6.734, 17.8], [1.032, 3.052, 23.775], [-0.008, 8.3, 24.622], [3.434, 9.611, 17.912], [0.651, 10.319, 20.046], [1.79, 6.659, 21.837], [6.609, 2.918, 20.216], [-0.362, 1.495, 20.526], [1.328, 4.48, 16.76], [1.404, 2.368, 14.057], [6.313, 6.504, 20.193], [9.434, 10.244, 17.216], [0.519, 6.727, 17.622], [5.112, 5.037, 15.414], [5.852, 0.615, 15.307], [6.217, 7.091, 14.252], [5.259, 6.586, 15.214], [1.692, 3.141, 21.867], [0.75, 2.736, 15.372], [7.095, 0.56, 14.477], [3.718, 7.025, 14.707], [4.708, -0.138, 14.589], [5.459, 4.899, 18.457], [9.062, 1.449, 14.185], [8.249, 4.232, 16.253], [4.82, 1.927, 18.342], [2.763, 6.074, 13.931], [0.96, 0.817, 13.892], [5.279, 7.204, 16.615], [0.38, 10.234, 17.842], [8.887, 3.4, 19.5], [2.818, 2.589, 13.803], [0.207, 8.938, 13.301], [3.638, 5.442, 12.835]]}, "notes_on_the_results": {"known_limit": "Where our DFT code holds a lanthanide's 4f shell in the core, it uses pslibrary's PAW files with an added f projector. That projector was set by agreement with VASP, so a repeat in VASP isn't wholly independent. "}, "run_times": ["melt and quench of 2 cells with the learned potential PET-MAD, 64 runs (170 atoms): 3,767 to 6,128 s each on 4 vCPUs (AMD EPYC).", "r²SCAN relaxation in our DFT code, 128 runs (170 atoms): 126 to 942 s each on 16 vCPUs (AMD EPYC, Intel Xeon).", "HSE06 single point in our DFT code, 4 runs (170 atoms): 458 to 932 s each on 16 vCPUs (AMD EPYC, Intel Xeon)."]}